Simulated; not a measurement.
{"material": "amorphous SiO₂/largely crystalline HfO₂ with an oxide layer of 50% Ge and 50% La, at 3.6×10¹⁴ cations/cm²", "family": "thinner and thicker dipole layers between amorphous silica and largely crystalline hafnia", "design": {"dopant": "La", "codopant": "Ge", "share": 50, "cations": 4}, "added_cations_1e14_per_cm2": {"Ge": 1.81, "La": 1.81}, "method": "Learned potentials made this structure. NEP89 quenched the two films, and PET-MAD relaxed them, and then, with every mass set to 25 u, melted the middle of the stack at 5000 K, held it at 3200 K for 4.5 ps, cooled it to 1400 K in 9 ps and then to 100 K, and relaxed it. r²SCAN at 500 eV (PAW, Γ point, dipole correction) then relaxed it for up to 12 steps, towards 0.12 eV/Å. Atoms tagged 0 stayed where the potentials put them, and those tagged 2 moved as one body. The undoped stacks' and crystalline oxides' values were calculated beforehand in the DFT code, with the same PAW files. A threshold shift is the vacuum step of a blank, which is the same stack with a layer of HfO₂, less this stack's. The blank's layer has as many cations as this one. What HSE06 adds to the blank is taken from a blank with eight. No cell was tested for whether bonds still join the silica to the hafnia.", "check_against_measurements": "At this dose the method failed its check. With La, Al and Y, mean shifts from the blank were 0.165 V off, where predicting no shift gives 0.166, though the three came out in the measured order. From the stack with no layer, which wasn't the check's zero, they were 0.05 V off. The measured values were interpolated or scaled from other doses, and the other elements and quantities are unchecked at this one. No measured shift was compared for Ge. Measured with La alone, in other stacks: −55 mV for each 10¹⁴/cm² (Suarez-Segovia et al., IEEE Electron Device Letters), and −0.35 V from a cap of unknown dose (Sato et al., VLSI Symposium 2008).", "limits": "There is no silicon channel, gate metal or fixed charge, and the layer was put at the interface by hand. The potentials have no explicit long-range electrostatics. PET-MAD's energies favour large dipoles more than r²SCAN's do, so it probably exaggerates differences between layers. The slab's free faces can set its gap. The melt's height is fixed by an assumed volume for each oxide, which the added thickness mostly repeats.", "note": "This is one small glass. Its step scatters from glass to glass by 0.6 to 1.2 V, depending on the layer, so only the mean of many is a prediction. A state's shares are as the DFT code divides it among the atoms, and another division would give other shares.", "zero_of_the_shifts": "The blank only adds HfO₂ to HfO₂, which should shift nothing, yet its vacuum step lies 0.21 ± 0.05 V from that of the stack with no layer, for an unknown cause. So the zero of these shifts is unsure by about that much, and those from the blank were mostly more negative than the measured ones.", "threshold_shift_of_all_cells_V": {"mean": -0.225, "standard_error": 0.069, "cells": 127, "mean_from_the_stack_with_no_layer": -0.007}, "r2SCAN": {"vacuum_step_hafnia_less_silica_eV": -1.207, "slab_gap_eV": 4.263, "highest_filled_state_shares": {"Si": 0.0, "O": 0.95, "Hf": 0.05, "La": 0.0, "Ge": 0.0}, "lowest_empty_state_shares": {"Si": 0.0, "O": 0.41, "Hf": 0.56, "La": 0.01, "Ge": 0.02}, "threshold_shift_V": 0.541, "largest_force_left_eV_per_angstrom": 0.408, "dopants": {"Ge": {"effective_coordination_number": 4.42, "oxygen_bond_angstrom": 1.834, "share_of_its_oxygens_on_Si": 0.38, "share_of_its_oxygens_on_Hf": 0.75}, "La": {"effective_coordination_number": 4.46, "oxygen_bond_angstrom": 2.385, "share_of_its_oxygens_on_Si": 0.56, "share_of_its_oxygens_on_Hf": 0.56}}, "Si_O_Si_bridges": 41, "oxygens_on_one_Si": 14, "O_O_bonds": 0}, "structure_from_the_learned_potentials": {"cell_angstrom": [10.5, 10.5, 28.0], "elements": "Si O Si O O O O O O Si O O Si O O O Si O O O Si O O O Si O O O O O Si O Si Si Si Si Si Si O O O O O Si Si O O O Si O O Si O Si Si O O Si O Si O O O O Si O O O O O Si O O O O Hf O O O O Hf O O Hf O Hf Hf O O O O O Hf O Hf O Hf O Hf Hf Hf O Hf O Hf O Hf O Hf O O Hf O O Hf O Hf O O O O O O Hf Hf Hf Hf O O O O Hf O O O O O O O O O Hf O O O La Ge O O O La Ge O O O", "tags": "11010110011110111000000011111010111100011100100100101001100110111001000112222112122212121111211211121212221122211211221112111221122222221111221211111111111", "positions_angstrom": [[0.249, 7.447, 12.888], [5.76, 0.956, 17.157], [9.562, 9.841, 6.546], [8.17, 0.354, 12.25], [8.583, 8.67, 5.938], [2.8, 3.433, 14.916], [2.058, 1.761, 12.132], [3.155, 3.699, 8.102], [9.185, 4.072, 5.842], [2.59, 6.912, 10.899], [2.16, 0.373, 9.83], [10.393, 0.863, 10.876], [7.119, 7.768, 9.777], [2.905, 9.26, 7.834], [4.556, 10.047, 9.924], [5.853, 3.151, 10.14], [3.068, 9.646, 9.391], [1.441, 1.63, 7.537], [7.373, 2.01, 6.021], [2.531, 6.176, 7.551], [7.741, 3.559, 6.472], [5.068, 5.57, 7.831], [2.299, 7.861, 5.611], [6.284, 1.317, 8.292], [9.05, 1.492, 11.518], [1.335, 2.849, 9.837], [8.019, 6.64, 10.441], [4.589, 2.74, 12.495], [5.201, 9.398, 12.445], [8.574, 0.166, 7.563], [5.773, 8.668, 13.81], [7.752, 3.458, 8.128], [5.874, 1.71, 15.691], [7.014, 2.487, 9.228], [4.735, 6.126, 12.866], [5.759, 3.505, 11.741], [7.122, 0.737, 7.036], [2.515, 6.272, 5.934], [0.587, 4.054, 7.557], [4.857, 1.097, 14.65], [7.224, 3.522, 12.406], [3.123, 5.696, 9.931], [2.121, 0.061, 5.633], [1.067, 1.28, 5.968], [8.609, 9.697, 13.261], [4.037, 5.784, 5.457], [10.129, 0.573, 5.634], [2.635, 8.314, 10.16], [3.575, 5.255, 8.386], [0.416, 9.106, 7.058], [5.418, 5.133, 11.798], [7.108, 8.424, 6.637], [9.459, 8.458, 12.599], [5.492, 5.781, 6.271], [1.964, 9.177, 6.508], [5.507, 7.613, 10.254], [5.94, 8.297, 17.832], [1.657, 3.068, 8.273], [7.347, 8.009, 8.197], [1.393, 1.47, 10.712], [7.134, 9.283, 10.501], [6.373, 9.893, 6.478], [9.6, 10.462, 14.336], [1.083, 6.959, 11.573], [5.53, 9.167, 10.856], [0.985, 2.749, 5.259], [1.237, 5.369, 5.386], [8.202, 2.084, 10.279], [6.233, 7.219, 6.005], [6.572, 4.59, 5.945], [0.334, 4.105, 5.956], [7.306, 9.166, 14.065], [0.329, 9.595, 18.877], [2.351, 8.15, 20.92], [0.588, 3.217, 22.736], [4.1, 7.036, 21.207], [5.845, 5.63, 20.722], [0.691, 1.658, 19.105], [4.026, 4.313, 18.225], [7.604, 0.41, 22.672], [6.013, 6.245, 18.485], [4.096, 3.221, 22.734], [0.594, 0.408, 22.678], [4.093, 1.786, 21.209], [9.693, 2.38, 12.8], [0.6, 7.034, 21.214], [8.056, 3.604, 16.639], [7.592, 3.22, 22.732], [6.882, 4.343, 18.15], [1.478, 0.755, 14.481], [5.263, 6.213, 16.639], [2.232, 1.616, 17.13], [9.342, 4.369, 22.309], [6.016, 7.105, 13.272], [2.218, 0.148, 18.513], [2.338, 0.373, 20.724], [9.345, 0.764, 18.59], [8.671, 5.187, 15.814], [6.038, 10.145, 18.684], [2.342, 4.368, 22.309], [4.098, 8.1, 16.928], [5.844, 2.901, 20.914], [0.681, 9.538, 15.667], [4.092, 5.66, 22.675], [0.59, 1.783, 21.207], [4.106, 8.469, 22.736], [9.552, 8.07, 18.503], [4.024, 9.629, 18.48], [5.845, 4.37, 22.303], [7.599, 8.469, 22.733], [5.85, 8.153, 20.912], [2.312, 5.582, 18.624], [8.11, 9.629, 18.479], [9.343, 5.629, 20.728], [3.925, 4.736, 15.996], [4.116, 1.611, 19.176], [9.353, 9.622, 22.305], [9.353, 8.151, 20.92], [5.37, 3.211, 16.282], [10.313, 0.527, 16.797], [4.818, 8.664, 15.105], [0.604, 8.466, 22.741], [1.234, 4.245, 17.486], [5.422, 2.827, 18.389], [3.246, 1.957, 13.735], [7.595, 1.785, 21.203], [5.853, 9.618, 22.304], [10.05, 8.02, 16.563], [4.014, 6.848, 19.022], [5.847, 0.377, 20.722], [7.591, 5.662, 22.681], [7.6, 7.036, 21.208], [4.096, 0.41, 22.677], [2.341, 2.897, 20.924], [9.348, 0.376, 20.717], [2.336, 5.625, 20.726], [9.449, 2.763, 17.756], [0.662, 6.79, 19.0], [2.681, 6.35, 16.708], [2.281, 9.25, 16.78], [0.594, 5.658, 22.686], [2.351, 9.619, 22.309], [7.81, 6.973, 19.073], [9.342, 2.904, 20.915], [7.43, 2.071, 15.444], [7.984, 5.631, 12.439], [0.717, 2.528, 17.173], [7.332, 1.597, 19.056], [10.462, 2.899, 15.434], [10.086, 6.056, 13.429], [0.312, 5.817, 15.631], [10.443, 1.619, 14.208], [4.279, 5.465, 14.225], [3.526, 6.94, 12.221], [1.016, 8.076, 14.183]]}, "structure_after_r2SCAN": {"cell_angstrom": [10.5, 10.5, 28.0], "elements": "Si O Si O O O O O O Si O O Si O O O Si O O O Si O O O Si O O O O O Si O Si Si Si Si Si Si O O O O O Si Si O O O Si O O Si O Si Si O O Si O Si O O O O Si O O O O O Si O O O O Hf O O O O Hf O O Hf O Hf Hf O O O O O Hf O Hf O Hf O Hf Hf Hf O Hf O Hf O Hf O Hf O O Hf O O Hf O Hf O O O O O O Hf Hf Hf Hf O O O O Hf O O O O O O O O O Hf O O O La Ge O O O La Ge O O O", "tags": "11010110011110111000000011111010111100011100100100101001100110111001000112222112122212121111211211121212221122211211221112111221122222221111221211111111111", "positions_angstrom": [[0.147, 7.105, 12.546], [6.052, 0.426, 16.816], [9.562, 9.841, 6.546], [8.167, 0.104, 12.004], [8.583, 8.67, 5.938], [3.217, 2.831, 14.709], [1.666, 1.6, 12.241], [3.155, 3.699, 8.102], [9.185, 4.072, 5.842], [2.573, 6.864, 10.808], [2.324, 0.4, 9.922], [10.324, 0.742, 10.575], [7.043, 7.467, 9.697], [2.905, 9.26, 7.834], [4.674, 9.929, 9.83], [5.788, 3.166, 10.014], [3.133, 9.626, 9.386], [1.441, 1.63, 7.537], [7.373, 2.01, 6.021], [2.531, 6.176, 7.551], [7.741, 3.559, 6.472], [5.068, 5.57, 7.831], [2.299, 7.861, 5.611], [6.284, 1.317, 8.292], [9.004, 1.31, 11.353], [1.357, 2.821, 9.847], [7.816, 6.199, 10.259], [4.325, 2.228, 12.028], [5.16, 9.136, 12.339], [8.574, 0.166, 7.563], [5.852, 8.377, 13.63], [7.752, 3.458, 8.128], [6.201, 1.241, 15.39], [6.981, 2.495, 9.187], [4.564, 5.92, 12.799], [5.487, 3.247, 11.621], [7.122, 0.737, 7.036], [2.515, 6.272, 5.934], [0.587, 4.054, 7.557], [5.211, 0.683, 14.286], [6.846, 3.216, 12.481], [3.135, 5.651, 9.895], [2.121, 0.061, 5.633], [1.067, 1.28, 5.968], [8.67, 9.419, 12.957], [4.037, 5.784, 5.457], [10.129, 0.573, 5.634], [2.659, 8.328, 10.188], [3.575, 5.255, 8.386], [0.416, 9.106, 7.058], [5.073, 4.829, 11.747], [7.108, 8.424, 6.637], [9.39, 8.12, 12.26], [5.492, 5.781, 6.271], [1.964, 9.177, 6.508], [5.399, 7.423, 10.065], [6.204, 7.753, 17.518], [1.657, 3.068, 8.273], [7.347, 8.009, 8.197], [1.306, 1.404, 10.645], [7.16, 8.883, 10.578], [6.373, 9.893, 6.478], [9.874, 10.1, 13.856], [1.011, 6.75, 11.231], [5.531, 8.928, 10.763], [0.985, 2.749, 5.259], [1.237, 5.369, 5.386], [8.124, 2.082, 10.262], [6.233, 7.219, 6.005], [6.572, 4.59, 5.945], [0.334, 4.105, 5.956], [7.396, 8.878, 13.821], [0.616, 9.045, 18.55], [2.647, 7.56, 20.592], [0.884, 2.626, 22.407], [4.396, 6.446, 20.879], [6.141, 5.039, 20.393], [0.975, 1.078, 18.799], [4.342, 3.805, 17.958], [7.9, -0.181, 22.344], [6.294, 5.714, 18.154], [4.392, 2.63, 22.406], [0.89, -0.183, 22.35], [4.39, 1.195, 20.881], [9.628, 2.135, 12.629], [0.896, 6.443, 20.886], [8.359, 3.109, 16.348], [7.888, 2.629, 22.403], [7.194, 3.825, 17.854], [1.783, 0.152, 14.2], [5.565, 5.663, 16.296], [2.441, 1.018, 16.759], [9.638, 3.779, 21.98], [5.96, 6.791, 13.104], [2.455, -0.414, 18.196], [2.634, -0.218, 20.396], [9.639, 0.242, 18.245], [9.021, 4.67, 15.539], [6.33, 9.592, 18.336], [2.638, 3.778, 21.981], [4.29, 7.59, 16.703], [6.14, 2.31, 20.586], [0.887, 9.073, 15.336], [4.388, 5.07, 22.347], [0.886, 1.192, 20.878], [4.402, 7.878, 22.407], [9.823, 7.531, 18.186], [4.285, 9.099, 18.181], [6.141, 3.78, 21.975], [7.895, 7.879, 22.405], [6.146, 7.562, 20.584], [2.569, 5.059, 18.329], [8.388, 9.088, 18.182], [9.639, 5.039, 20.4], [4.178, 4.234, 15.81], [4.42, 1.078, 18.838], [9.649, 9.031, 21.976], [9.649, 7.56, 20.592], [5.682, 2.721, 15.997], [10.412, -0.099, 16.437], [4.956, 8.345, 14.95], [0.9, 7.875, 22.413], [1.635, 3.732, 17.05], [5.747, 2.288, 18.1], [3.453, 1.345, 13.579], [7.891, 1.195, 20.874], [6.149, 9.028, 21.976], [10.33, 7.431, 16.263], [4.293, 6.315, 18.714], [6.143, -0.214, 20.393], [7.887, 5.071, 22.353], [7.896, 6.446, 20.88], [4.392, -0.181, 22.349], [2.637, 2.307, 20.595], [9.644, -0.215, 20.389], [2.632, 5.034, 20.397], [9.831, 2.259, 17.363], [0.929, 6.233, 18.708], [2.932, 5.893, 16.498], [2.477, 8.721, 16.478], [0.89, 5.068, 22.358], [2.647, 9.028, 21.981], [8.097, 6.418, 18.746], [9.638, 2.313, 20.587], [7.756, 1.581, 15.163], [7.863, 5.209, 12.29], [1.042, 2.066, 16.71], [7.642, 1.086, 18.713], [10.893, 2.375, 15.0], [10.028, 5.69, 13.051], [0.612, 5.413, 15.184], [10.826, 1.211, 13.648], [4.003, 5.273, 14.122], [3.427, 6.859, 12.179], [1.01, 7.632, 13.82]]}, "run_times": ["melt and quench of 2 cells with the learned potential PET-MAD, 64 runs (155 atoms): 2,180 to 5,433 s each on 4 vCPUs (AMD EPYC, Intel Xeon).", "r²SCAN relaxation, 128 runs (155 atoms): 104 to 811 s each on 16 vCPUs (AMD EPYC, Intel Xeon).", "HSE06 single point, 4 runs (155 atoms): 494 to 588 s each on 16 vCPUs (AMD EPYC)."]}